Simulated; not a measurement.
{"formula": "BaCaVF6", "space_group": "P-31c", "property": "band gap and magnetic moments under pressure", "method": {"name": "r²SCAN+U (U = 1 eV on V), from cells of slightly less and more volume with the shape and atoms relaxed, at 0 K", "program": "dft", "known_error": "In our tests of r²SCAN on nine mostly stiff crystals without moments, the gap's dE/d ln V was on average 1.0 eV from the measured one and its dE/dP 7 meV per GPa, though a soft crystal's error per GPa can be many times that, and those tests say nothing of a magnet's slopes."}, "notes": ["The remaining notes are on the crystal's structure and ground state.", "In our tests on five chlorides and bromides, the gap in r²SCAN with a U was up to 1.5 eV too narrow. We have tested no fluoride, whose gap may be several eV too narrow.", "r²SCAN+U can choose the wrong magnetic order, or give one to a crystal that really has none."], "caution": "The crystal's structure or ground state is in some doubt; see the notes after the results.", "values": {"gap_slope_with_pressure_meV_per_GPa": 22.7, "gap_slope_with_log_volume_eV": -1.29, "least_direct_gap_slope_with_log_volume_eV": -1.26, "log_moment_slope_with_log_volume": 0.01, "hydrostatic_bulk_modulus_GPa": 56.6}, "structure": {"cell": {"a": 5.714, "c": 11.057}, "sites": [["Ba", "2b", 0, 0, 0], ["Ca", "2c", "1/3", "2/3", 0.25], ["V", "2d", "2/3", "1/3", 0.25], ["F", "12i", 0.0205, 0.3722, 0.6445]], "relaxed_in": "r²SCAN+U (U = 1 eV on V)", "starting_structure": "a calculated one from the Alexandria database"}, "ground_state": {"method": "r²SCAN+U", "program": "dft", "energy_above_hull_meV_per_atom": 70, "band_gap_eV": 2.3, "magnetic_order": "ferromagnetic", "kind_of_order_is_decided_in_this_method": false}, "notes_on_the_results": {"notes": ["With 2% less and more volume (steps of 0.02 in ln V), and the shape and atoms relaxed, in the same magnetic order, the pressure changes by +1.16 and −1.10 GPa, which is a bulk modulus of 56.6 GPa. Each 1% of volume changes a by 0.21% and c by 0.57%.", "The r²SCAN+U gap changes by +25 meV when squeezed and by −26 meV when stretched, so dE/d ln V is −1.29 eV and dE/dP is 22.7 meV per GPa.", "The least direct gap changes by +24 meV when squeezed and by −26 meV when stretched, so its dE/d ln V is −1.26 eV and its dE/dP is 22.3 meV per GPa.", "The integral of the spin density's size, which is 0.34 μB per atom, changes by −0.02% when squeezed and by +0.02% when stretched, so d ln m/d ln V is 0.01. The net moment doesn't change.", "The remaining notes are on the crystal's structure and ground state.", "The magnetic order is undecided, since the lowest states are too close to rank with confidence.", "The gap depends on the order: in r²SCAN+U and on the same k-points, another state, with opposed spins and no net moment, has a gap that is 0.10 eV wider."]}, "run_times": {"this_property": ["r²SCAN+U relaxation in a fixed cell, 7 runs (18 atoms, 150 k-points, spin-polarised): from 13 s (1 step) to 25 s (4 steps) on 16 vCPUs (AMD EPYC), summing to 2.3 min.", "r²SCAN+U single point with band energies, 3 runs (18 atoms, 150 k-points, bands at 30 k-points, spin-polarised): 15 to 16 s each on 16 vCPUs (AMD EPYC), summing to 47 s.", "Together these used 49 vCPU-minutes."]}}